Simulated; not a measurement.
{"formula": "YRh4Ga2Al", "space_group": "R-3m", "property": "surface energy and work function", "of": {"face": "(0 1 -1 8)", "termination": "Rh, with YRh2Ga2Al at 0.25 Å beneath it as cut"}, "method": {"name": "r²SCAN on a slab", "program": "dft", "known_error": "In our r²SCAN tests, work functions were 0.2 eV too low on average and up to 0.7 (37 faces of 16 crystals), and five elements' mean surface energies within 21% of measurement; compounds' are untested."}, "notes": ["The surface stress is rough: in our test on one face of a metal, it went from 0.8 to 1.9 N/m with the mesh and the thickness.", "The cut breaks 14.8 Rh–Ga (2.58 to 3.17 Å), 11.1 Rh–Rh (2.98 to 3.00 Å), 7.4 Rh–Al (2.46 to 2.63 Å), 7.4 Y–Ga (3.16 Å) and 7.4 Y–Rh (2.79 to 2.89 Å) bonds per nm², for the two new faces together.", "The slab is bare and stoichiometric. A learned potential (PET-OMat) chose its cut and starting positions, from which r²SCAN relaxed it. A reconstruction may have been missed, and no other thickness was tried."], "values": {"surface_energy_J_per_m2": 1.56, "work_function_eV": 4.18, "tensile_surface_stress_averaged_over_directions_N_per_m": 3.3, "outer_atoms_move_out_from_slab_middle_A": {"Rh": -0.37}}, "structure": {"cell": {"a": 4.332, "c": 22.2}, "sites": [["Y", "3a", 0, 0, 0], ["Rh", "6c", 0, 0, 0.1302], ["Rh", "6c", 0, 0, 0.3891], ["Ga", "6c", 0, 0, 0.2464], ["Al", "3b", 0, 0, 0.5]], "relaxed_in": "r²SCAN", "starting_structure": "a calculated one from the Alexandria database", "slab": {"atoms": 40, "thickness_A": 11.2, "surface_cell": {"a": 4.33, "b": 12.44, "gamma": 90.0}}}, "ground_state": {"method": "r²SCAN", "program": "dft", "energy_above_hull_meV_per_atom": 41, "magnetic_order": "none"}, "run_times": {"this_property": ["The learned potential PET-OMat, first guess at the structure, which DFT may not use (8 atoms): 13 s on 4 vCPUs (AMD EPYC).", "The learned potential PET-OMat, screening and relaxations of candidate slabs, 3 runs (at most 112 atoms): from 42 s (1 face) to 3.6 min (14 faces) on 16 vCPUs (AMD EPYC), summing to 5.3 min.", "r²SCAN relaxation in a fixed cell, 6 runs (cell with vacuum): from 14 s (16 atoms, 81 k-points, 5 steps) to 3.1 min (48 atoms, 25 k-points, 6 steps) on 16 vCPUs, summing to 7.4 min.", "r²SCAN single point, 8 runs: from 32 s (40 atoms, 65 k-points, cell with vacuum) to 3.8 min (48 atoms, 49 k-points, cell with vacuum) on 16 vCPUs, summing to 10 min.", "r²SCAN single point, 3 runs: from 41 s (16 atoms, 169 k-points, cell with vacuum) to 77 s (8 atoms, 1,638 k-points) on 4 vCPUs (Intel Xeon), summing to 2.7 min.", "Together these used 6.3 vCPU-hours.", "These runs were for 6 cuts of its faces together."]}}